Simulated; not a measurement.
{"formula": "Mn2RhO6", "space_group": "P-31m", "property": "magnetic ordering temperature, exchange couplings and magnons", "method": {"name": "r²SCAN linear response, with a classical Monte Carlo", "program": "The DFT code and UppASD 6.0.2"}, "notes": ["The spins are turned slightly, with all the electrons free to relax, and the energy is mapped on E = −Σ J e·e over pairs of unit vectors, so a positive J favours parallel spins.", "The response leaves out the U with which the crystal was relaxed.", "The Curie–Weiss temperature is much rougher than an ordering temperature, and can have the wrong sign where couplings compete.", "A coupling's neighbours are the number of such pairs that an atom of its first site has, on average.", "The remaining notes are on the crystal's structure and ground state.", "r²SCAN+U+rVV10 can choose the wrong magnetic order, or give one to a crystal that really has none."], "caution": "Some of these results are doubtful; see the notes after them.", "values": {"curie_temperature_K": 77, "mean_field_temperature_K": 147, "curie_weiss_temperature_K": -15, "model_keeps_the_order": true, "magnon_bandwidth_meV": 139, "spin_wave_stiffness_meV_Å2": 28, "exchange_stiffness_pJ_per_m": 0.58, "mean_spins_with_what_they_induce_μB": {"Mn": 2.87, "Rh": 0.75}, "chief_couplings": [{"pair": "Mn–Mn", "distance_Å": 2.92, "neighbours": 3, "spins": "parallel", "J_meV": 3.69}, {"pair": "Mn–Mn", "distance_Å": 5.05, "neighbours": 6, "spins": "parallel", "J_meV": -0.33}, {"pair": "Mn–Mn", "distance_Å": 5.83, "neighbours": 3, "spins": "parallel", "J_meV": -0.82}, {"pair": "Mn–Rh", "distance_Å": 2.92, "neighbours": 3, "spins": "opposed", "J_meV": -7.14}, {"pair": "Mn–Rh", "distance_Å": 5.83, "neighbours": 3, "spins": "opposed", "J_meV": -0.69}, {"pair": "Rh–Rh", "distance_Å": 4.37, "neighbours": 2, "spins": "parallel", "J_meV": -0.68}, {"pair": "Rh–Rh", "distance_Å": 5.05, "neighbours": 6, "spins": "parallel", "J_meV": 0.49}]}, "structure": {"cell": {"a": 5.052, "c": 4.369}, "sites": [["Mn", "2c", "1/3", "2/3", 0], ["Rh", "1a", 0, 0, 0], ["O", "6k", 0.3449, 0, 0.2191]], "relaxed_in": "r²SCAN+U+rVV10 (U = 1.7 eV on Mn)", "starting_structure": "a calculated one from the Alexandria database"}, "ground_state": {"method": "r²SCAN+U+rVV10", "program": "dft", "energy_above_hull_meV_per_atom": 161, "magnetic_order": "ferrimagnetic", "kind_of_order_is_decided_in_this_method": false}, "notes_on_the_results": {"notes": ["In this calculation it is an insulator, with a gap of 0.17 eV. That is judged on a k-mesh, between whose points so narrow a gap may close.", "All of one atom's couplings add up to: Mn +31.0, Rh +49.0 meV. In such a sum each counts as positive where it favours this order. The model fades them out between 7 and 14 Å, and each sum is of the faded ones, though the chief couplings are given whole. In the model, parallel spins lie 31 meV per spin above this order, with the structure held.", "In the model this order is stable against every small turn, so no spiral, canting or other order lies lower.", "In one direction its order has next to no stiffness, since its layers or chains are hardly coupled or since couplings cancel, and a lone layer or chain of such spins never quite orders. So the Monte Carlo's figure is only an estimate: the temperature at which the order spreads across the finite sample that was simulated, or across one of its layers. Whether and where the real crystal orders would depend on its anisotropy and on quantum fluctuations, which are left out. In a ferrimagnet the Curie–Weiss temperature describes only the susceptibility far above the transition, and says little about the transition itself.", "The magnons are from linear spin-wave theory without anisotropy. Their stiffness is the geometric mean of three principal values that run from 2.0 to 110 meV Å².", "The response is on a k-mesh of 324 points, with a smearing of 0.05 eV. The DFT code warned that this smearing is too wide for a gap on that mesh, so the couplings may be far from those at 0 K.", "Moments on 4d and 5d elements, here Rh, often shrink when they're turned far, which this model leaves out.", "With the same couplings, quantum spins that all had one S would have mean-field and Curie–Weiss temperatures (S + 1)/S times as large as these classical ones. But the model's moments differ in size, and if the real spins do too, no such factor holds.", "For Cr, Mn, Fe and Ni, r²SCAN's couplings are usually too strong (judging by Alaei et al., arXiv:2504.15764). Classical spins order too low, which partly hides that in the temperature.", "The remaining notes are on the crystal's structure and ground state.", "The crystal has moments on Rh, which has no U, and in our tests on such compounds so narrow a gap in r²SCAN+U+rVV10 was typically a seventh of HSE06's.", "The ground state leaves out spin–orbit coupling, which is strong on Rh, and can change or remove the moments, and with them the order and any gap."]}, "run_times": {"this_property": ["r²SCAN single point (9 atoms, 150 k-points, spin-polarised, light settings): 12 s on 4 vCPUs (AMD EPYC).", "r²SCAN single point with exchange couplings (9 atoms, 324 k-points, spin-polarised): 4.4 min on 4 vCPUs (Intel Xeon).", "UppASD, classical Heisenberg Monte Carlo temperature scan with the model's ground state and spin waves (3 spins and 531 couplings per cell, supercells of some thousands of spins): 5.3 min on 2 vCPUs (AMD EPYC).", "Together these used 29 vCPU-minutes."]}}